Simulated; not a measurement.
{"formula": "SrGe3", "space_group": "I4/mmm", "property": "orbital make-up of the electronic states", "method": {"name": "r²SCAN, with Löwdin's projections of the states", "program": "our DFT code", "known_error": "In our tests on 61 crystals, our DFT code and VASP agreed within 0.05 eV on a centre and 1 point on a share nine times in ten, but another choice of orbitals often changes a share by 10 to 60% of itself, and typically moves a centre by 0.1 eV, or by 0.3 for an early metal's d and 0.7 for a metal's p."}, "notes": ["Our DFT code projects the states on free atoms' orbitals, made orthogonal by Löwdin's method, and our own script averages over energy, so counts and shares are approximate.", "A shell's centre is the mean energy of the middle 80% of its filled states, over all its element's atoms, and its marks are the means around their 10% and 90% points. Its count includes its share of the bonds, so a formally empty shell has one too.", "Energies are from the Fermi level, and states are counted down to −17 eV. A shell may have gaps between its marks, so its centre is a mean and needn't be a level. Weight in a distant band can pull a mark far out, and the centre too.", "Densities of states are of both spins, and are converged to about 5%, except beside narrow peaks and in dips. Those at the Fermi level are averaged over about 0.1 eV, so beside a steep edge they take in its tail.", "The rest of the states lies in shells that aren't named, such as most elements' outer s, or in no orbital, as between the atoms. Most metals' empty p shells aren't projected on, so their neighbours' counts and shares take in part of that weight.", "The empty d shell of Sr is projected on for the shares, and not for the counts.", "The d shell of Sr is wide enough to take in part of the neighbours' states, so its weight at the Fermi level can be too high.", "The remaining notes are on the crystal's structure and ground state.", "A real form can lie above another if it is made at high pressure or temperature. DFT can also misrank two forms, as r²SCAN puts rutile above anatase, and hcp Co above bcc."], "caution": "The crystal's structure or ground state is in some doubt; see the notes after the results.", "values": {"filled_shells": {"Ge 4s": {"electrons_per_atom": 1.6, "centre_eV": -7.99, "lower_mark_eV": -11.5, "upper_mark_eV": -3.2}, "Ge 4p": {"electrons_per_atom": 2.8, "centre_eV": -3.01, "lower_mark_eV": -8.5, "upper_mark_eV": -0.7}}, "states_at_the_fermi_level_per_eV_per_atom": 0.38, "mean_states_per_eV_per_atom_in_ranges_from_the_fermi_level": {"−1.5 to 0 eV": 0.45, "−0.3 to 0 eV": 0.37, "0 to 0.3 eV": 0.33, "0 to 1.5 eV": 0.31}, "shares_at_the_fermi_level_percent": {"Ge 4p": 69, "Sr 4d": 18, "Ge 4s": 10, "the rest": 3}, "states_at_the_fermi_level_per_eV_per_atom_of_its_element": {"Sr 4d": 0.27, "Ge 4s": 0.053, "Ge 4p": 0.35}}, "structure": {"cell": {"a": 7.761, "c": 12.101}, "sites": [["Sr", "4d", 0, 0.5, 0.25], ["Sr", "4e", 0, 0, 0.1719], ["Ge", "8i", 0.3383, 0, 0], ["Ge", "16m", 0.1819, 0.1819, 0.3957]], "relaxed_in": "r²SCAN", "starting_structure": "a calculated one from the Materials Project"}, "ground_state": {"method": "r²SCAN", "program": "our DFT code", "energy_above_hull_meV_per_atom": 144, "magnetic_order": "none"}, "notes_on_the_results": {"notes": ["Within 1.5 eV of the Fermi level the density of states, per eV and atom and averaged over about 0.1 eV, is highest (0.61) at the lower end of that range. Within 1.5 eV of the Fermi level it is lowest (0.24) at +0.55 eV.", "The remaining notes are on the crystal's structure and ground state.", "Another structure of this formula, one built by analogy with a form of BaGe₃, in space group P6_3/mmc, lies 11 meV per atom below the crystal."]}, "run_times": {"this_property": ["Our DFT code, r²SCAN single point with density of states, 2 runs (16 atoms, 6×6×6 k-mesh, 11×11×11 k-mesh for the density of states): 36 to 37 s each on 16 vCPUs (AMD EPYC).", "Of these, the runs added for the analysis of the shells (methods run: r²SCAN) used 9.6 vCPU-minutes.", "Of these, the runs added for the analysis of the Fermi level (methods run: r²SCAN) used 9.9 vCPU-minutes.", "A calculation may also rest on runs that weren't added for it."]}}